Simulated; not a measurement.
{"material": "amorphous SiO₂/largely crystalline HfO₂ with an oxide layer of 75% B and 25% La", "family": "dipole layers between amorphous silica and largely crystalline hafnia", "design": {"dopant": "B", "codopant": "La", "share": 25}, "added_cations_1e14_per_cm2": {"B": 5.44, "La": 1.81}, "method": "Learned potentials made this structure. NEP89 quenched the two films, and PET-MAD relaxed them, and then, with every mass set to 25 u, melted the middle of the stack at 5000 K, held it at 3200 K for 4.5 ps, cooled it to 1400 K in 9 ps and then to 100 K, and relaxed it. r²SCAN at 500 eV (PAW, Γ point, dipole correction) then relaxed it for up to 12 steps, towards 0.12 eV/Å. Atoms tagged 0 stayed where the potentials put them, and those tagged 2 moved as one body. The undoped stacks' and crystalline oxides' values were calculated beforehand in the DFT code, with the same PAW files. A threshold shift is the vacuum step of a blank, which is the same stack with a layer of HfO₂, less this stack's.", "check_against_measurements": "This method missed its check: for six elements, differences between mean shifts were 0.32 V off, where 0.25 was allowed and predicting no change gives 0.44. That supports a large change's direction, and not its size. The other quantities are unchecked.", "limits": "There is no silicon channel, gate metal or fixed charge, and the layer was put at the interface by hand. The potentials have no explicit long-range electrostatics. PET-MAD's energies favour large dipoles more than r²SCAN's do, so it probably exaggerates differences between layers. The slab's free faces can set its gap. The melt's height is fixed by an assumed volume for each oxide, which the added thickness mostly repeats.", "note": "This is one small glass. Its step scatters from glass to glass by 0.6 to 1.2 V, depending on the layer, so only the mean of many is a prediction. A state's shares are as the DFT code divides it among the atoms, and another division would give other shares.", "zero_of_the_shifts": "The blank only adds HfO₂ to HfO₂, which should shift nothing, yet its vacuum step lies 0.26 ± 0.05 V from that of the stack with no layer, for an unknown cause. So the zero of these shifts is unsure by about that much, and those from the blank were mostly more negative than the measured ones.", "threshold_shift_of_all_cells_V": {"mean": -0.348, "standard_error": 0.078, "cells": 126, "mean_from_the_stack_with_no_layer": -0.085}, "r2SCAN": {"vacuum_step_hafnia_less_silica_eV": -1.691, "slab_gap_eV": 4.313, "highest_filled_state_shares": {"Si": 0.0, "O": 0.95, "Hf": 0.03, "B": 0.02, "La": 0.0}, "lowest_empty_state_shares": {"Si": 0.0, "O": 0.38, "Hf": 0.62, "B": 0.0, "La": 0.0}, "threshold_shift_V": -0.003, "largest_force_left_eV_per_angstrom": 0.091, "dopants": {"B": {"effective_coordination_number": 2.96, "oxygen_bond_angstrom": 1.372, "share_of_its_oxygens_on_Si": 0.38, "share_of_its_oxygens_on_Hf": 0.44}, "La": {"effective_coordination_number": 5.69, "oxygen_bond_angstrom": 2.481, "share_of_its_oxygens_on_Si": 0.25, "share_of_its_oxygens_on_Hf": 0.67}}, "Si_O_Si_bridges": 42, "oxygens_on_one_Si": 12, "O_O_bonds": 0}, "structure_from_the_learned_potentials": {"cell_angstrom": [10.5, 10.5, 29.0], "elements": "Si O O O O O Si O O O O O Si Si O Si O O O Si O O O Si O Si Si Si O O Si Si O Si Si Si O O O Si Si O Si O O Si O O O O O Si O Si O O O O Si O Si O Si O O O O O O O O O O O O O O O Hf Hf O O O O O Hf Hf Hf Hf O O O O O O O Hf O Hf Hf O Hf O Hf Hf O O O O O Hf O O O O O O Hf O O O Hf O O Hf Hf O Hf O O Hf O Hf Hf O Hf O O O O O O Hf Hf O O B B O B O B O La O O O La O B O B O O", "tags": "11011111001111111000010010000111011000100000100000101010101000101110011111122212122121211121221121222221222111211212211212111112221221221112221111111111111111111111", "positions_angstrom": [[9.991, 1.386, 11.809], [8.766, 2.467, 15.83], [5.498, 1.942, 7.822], [6.688, 0.525, 13.865], [0.579, 2.062, 12.795], [3.637, 7.978, 9.811], [2.53, 6.888, 9.426], [3.756, 7.151, 18.189], [8.62, 5.064, 6.723], [3.021, 6.167, 8.029], [3.234, 1.424, 12.425], [5.839, 1.589, 11.624], [4.94, 8.508, 10.565], [6.93, 1.747, 12.809], [2.483, 5.355, 16.72], [9.042, 5.611, 10.715], [5.448, 7.48, 11.712], [2.45, 4.68, 5.82], [6.457, 4.384, 8.052], [3.416, 8.642, 6.284], [3.221, 0.674, 7.462], [8.304, 5.713, 9.284], [1.993, 8.897, 7.08], [6.089, 3.212, 7.0], [8.113, 4.978, 11.913], [8.752, 9.887, 7.345], [2.376, 6.126, 6.514], [6.188, 8.374, 7.835], [5.011, 3.895, 5.997], [3.838, 1.558, 9.917], [6.402, 7.521, 13.014], [4.361, 0.999, 11.343], [9.232, 0.253, 6.045], [7.407, 4.691, 13.354], [1.328, 5.111, 11.629], [0.744, 7.982, 7.606], [3.233, 3.182, 7.815], [9.786, 8.64, 7.517], [1.094, 7.601, 9.133], [7.53, 5.58, 7.839], [8.826, 3.444, 6.624], [0.48, 1.343, 7.663], [0.002, 1.269, 6.103], [3.533, 9.895, 5.253], [2.334, 5.986, 10.714], [3.462, 3.5, 6.216], [7.404, 2.807, 6.152], [4.726, 8.61, 7.217], [8.807, 0.345, 8.664], [3.287, 2.171, 5.309], [5.461, 4.326, 17.572], [3.953, 1.818, 8.364], [1.14, 9.93, 13.899], [2.821, 0.724, 5.856], [10.219, 10.279, 11.953], [9.991, 2.781, 5.696], [6.455, 6.004, 13.63], [9.069, 2.975, 8.166], [2.735, 5.854, 18.244], [6.768, 6.92, 7.416], [9.789, 1.638, 8.723], [0.836, 6.633, 6.676], [2.144, 2.581, 12.814], [7.237, 9.408, 7.171], [4.547, 9.9, 11.271], [10.235, 1.812, 10.263], [2.174, 3.728, 11.691], [3.229, 7.18, 5.603], [1.272, 0.677, 5.342], [10.453, 4.821, 10.752], [6.653, 3.259, 13.348], [6.114, 8.618, 9.439], [0.929, 8.87, 19.879], [9.409, 5.357, 20.035], [1.085, 10.472, 18.058], [10.074, 5.388, 23.698], [2.017, 5.394, 23.737], [7.585, 3.645, 21.929], [2.294, 1.696, 18.423], [0.869, 0.138, 23.317], [9.028, 7.427, 18.041], [10.111, 3.637, 21.74], [2.018, 8.887, 23.737], [3.694, 2.84, 17.197], [4.819, 5.4, 23.678], [10.219, 0.147, 19.639], [3.449, 8.892, 22.202], [10.042, 3.432, 19.529], [1.006, 10.162, 15.905], [3.748, 8.826, 20.107], [4.82, 1.899, 23.68], [8.912, 0.217, 18.024], [10.111, 7.139, 21.741], [4.86, 7.144, 21.72], [8.491, 3.559, 18.204], [3.738, 1.985, 19.987], [8.702, 5.395, 22.225], [5.904, 8.736, 13.979], [8.702, 1.895, 22.224], [0.869, 7.14, 23.319], [7.587, 7.147, 21.929], [6.11, 0.148, 23.312], [4.819, 8.897, 23.676], [2.42, 8.833, 18.506], [0.871, 3.639, 23.319], [2.331, 0.14, 21.919], [4.859, 3.643, 21.724], [3.596, 0.034, 18.238], [1.363, 6.618, 18.702], [6.416, 7.51, 17.91], [6.112, 3.646, 23.312], [9.88, 9.045, 15.773], [7.636, 9.507, 15.414], [7.259, 5.397, 23.742], [0.946, 1.749, 19.924], [2.334, 3.643, 21.922], [10.074, 8.896, 23.696], [7.655, 9.058, 18.422], [6.217, 2.144, 19.247], [2.021, 1.889, 23.736], [6.292, 9.069, 19.943], [6.112, 7.147, 23.309], [6.119, 5.51, 19.828], [8.522, 7.2, 15.357], [5.261, 7.341, 19.596], [1.838, 3.525, 16.076], [6.398, 0.06, 17.895], [3.45, 1.892, 22.205], [7.262, 1.899, 23.747], [7.583, 0.149, 21.93], [5.12, 3.814, 19.581], [7.259, 8.898, 23.742], [3.45, 5.394, 22.204], [5.147, 0.33, 19.503], [2.331, 7.142, 21.917], [8.701, 8.898, 22.223], [8.904, 8.942, 20.099], [3.356, 4.992, 19.516], [1.081, 3.441, 18.123], [4.858, 0.145, 21.723], [10.079, 1.889, 23.693], [10.11, 0.136, 21.738], [10.181, 7.213, 19.637], [7.599, 1.825, 17.517], [5.974, 2.355, 16.404], [1.645, 1.538, 16.287], [8.64, 8.535, 15.487], [9.222, 3.63, 15.354], [10.2, 8.259, 13.066], [0.243, 9.546, 12.979], [10.465, 4.218, 15.612], [6.726, 9.766, 14.408], [1.011, 5.76, 13.075], [0.45, 6.723, 15.014], [1.993, 8.575, 16.466], [8.942, 1.819, 20.134], [9.441, 7.138, 11.123], [7.577, 5.666, 17.279], [8.41, 4.576, 14.647], [9.159, 7.828, 12.23], [8.464, 1.708, 12.262], [5.038, 3.139, 16.958], [2.478, 3.225, 14.242], [7.892, 8.054, 12.634]]}, "structure_after_r2SCAN": {"cell_angstrom": [10.5, 10.5, 29.0], "elements": "Si O O O O O Si O O O O O Si Si O Si O O O Si O O O Si O Si Si Si O O Si Si O Si Si Si O O O Si Si O Si O O Si O O O O O Si O Si O O O O Si O Si O Si O O O O O O O O O O O O O O O Hf Hf O O O O O Hf Hf Hf Hf O O O O O O O Hf O Hf Hf O Hf O Hf Hf O O O O O Hf O O O O O O Hf O O O Hf O O Hf Hf O Hf O O Hf O Hf Hf O Hf O O O O O O Hf Hf O O B B O B O B O La O O O La O B O B O O", "tags": "11011111001111111000010010000111011000100000100000101010101000101110011111122212122121211121221121222221222111211212211212111112221221221112221111111111111111111111", "positions_angstrom": [[10.006, 1.386, 11.785], [8.898, 2.382, 15.58], [5.498, 1.942, 7.822], [6.831, 0.49, 13.98], [0.602, 2.037, 12.793], [3.658, 7.95, 9.814], [2.541, 6.884, 9.414], [3.766, 7.295, 17.88], [8.62, 5.064, 6.723], [3.021, 6.167, 8.029], [3.231, 1.378, 12.376], [5.871, 1.452, 11.703], [4.959, 8.477, 10.56], [6.972, 1.692, 12.86], [2.488, 5.523, 16.399], [9.036, 5.598, 10.676], [5.509, 7.46, 11.698], [2.45, 4.68, 5.82], [6.457, 4.384, 8.052], [3.416, 8.642, 6.284], [3.221, 0.674, 7.462], [8.277, 5.694, 9.272], [1.993, 8.897, 7.08], [6.089, 3.212, 7.0], [8.15, 4.944, 11.889], [8.752, 9.887, 7.345], [2.376, 6.126, 6.514], [6.188, 8.374, 7.835], [5.011, 3.895, 5.997], [3.913, 1.525, 9.914], [6.459, 7.529, 12.996], [4.387, 0.938, 11.342], [9.232, 0.253, 6.045], [7.419, 4.665, 13.312], [1.34, 5.045, 11.504], [0.744, 7.982, 7.606], [3.233, 3.182, 7.815], [9.786, 8.64, 7.517], [1.106, 7.604, 9.135], [7.53, 5.58, 7.839], [8.826, 3.444, 6.624], [0.48, 1.343, 7.663], [0.002, 1.269, 6.103], [3.533, 9.895, 5.253], [2.386, 5.936, 10.667], [3.462, 3.5, 6.216], [7.404, 2.807, 6.152], [4.726, 8.61, 7.217], [8.807, 0.345, 8.664], [3.287, 2.171, 5.309], [5.503, 4.543, 17.265], [3.953, 1.818, 8.364], [1.304, 9.874, 13.64], [2.821, 0.724, 5.856], [10.248, 10.28, 11.818], [9.991, 2.781, 5.696], [6.511, 6.009, 13.613], [9.069, 2.975, 8.166], [2.733, 6.02, 17.932], [6.768, 6.92, 7.416], [9.789, 1.638, 8.723], [0.836, 6.633, 6.676], [2.165, 2.568, 12.681], [7.237, 9.408, 7.171], [4.523, 9.841, 11.28], [10.229, 1.861, 10.256], [2.109, 3.616, 11.469], [3.229, 7.18, 5.603], [1.272, 0.677, 5.342], [10.454, 4.838, 10.641], [6.662, 3.236, 13.289], [6.123, 8.623, 9.435], [0.926, 9.014, 19.594], [9.415, 5.507, 19.679], [1.09, 10.598, 17.751], [10.047, 5.533, 23.374], [1.99, 5.539, 23.413], [7.558, 3.791, 21.605], [2.306, 1.819, 18.158], [0.842, 0.284, 22.994], [9.065, 7.617, 17.706], [10.084, 3.783, 21.417], [1.991, 9.033, 23.414], [3.771, 3.021, 17.007], [4.791, 5.545, 23.355], [10.2, 0.272, 19.32], [3.422, 9.038, 21.879], [10.058, 3.572, 19.214], [1.107, 10.298, 15.61], [3.747, 8.956, 19.799], [4.793, 2.044, 23.357], [8.918, 0.338, 17.719], [10.084, 7.285, 21.417], [4.832, 7.29, 21.397], [8.555, 3.701, 17.84], [3.729, 2.125, 19.694], [8.675, 5.541, 21.901], [5.944, 8.728, 13.977], [8.674, 2.041, 21.901], [0.842, 7.286, 22.996], [7.56, 7.293, 21.606], [6.083, 0.293, 22.989], [4.791, 9.042, 23.353], [2.424, 8.97, 18.237], [0.843, 3.785, 22.996], [2.304, 0.285, 21.596], [4.832, 3.788, 21.401], [3.607, 0.169, 17.948], [1.358, 6.798, 18.348], [6.434, 7.586, 17.627], [6.084, 3.792, 22.988], [9.973, 9.2, 15.453], [7.65, 9.324, 15.506], [7.231, 5.543, 23.418], [0.934, 1.875, 19.624], [2.306, 3.788, 21.599], [10.047, 9.041, 23.373], [7.628, 9.191, 18.038], [6.211, 2.303, 18.948], [1.993, 2.034, 23.413], [6.282, 9.216, 19.595], [6.084, 7.293, 22.986], [6.075, 5.627, 19.59], [8.807, 7.188, 15.145], [5.271, 7.467, 19.288], [1.916, 3.638, 15.809], [6.381, 0.227, 17.564], [3.423, 2.038, 21.882], [7.234, 2.044, 23.423], [7.556, 0.294, 21.607], [5.076, 3.954, 19.25], [7.231, 9.044, 23.419], [3.422, 5.54, 21.881], [5.159, 0.475, 19.194], [2.303, 7.288, 21.594], [8.674, 9.044, 21.9], [8.88, 9.078, 19.768], [3.31, 5.149, 19.207], [1.126, 3.578, 17.839], [4.831, 0.291, 21.4], [10.051, 2.035, 23.37], [10.082, 0.281, 21.414], [10.17, 7.376, 19.32], [7.632, 1.941, 17.245], [6.04, 2.562, 16.117], [1.783, 1.654, 16.002], [8.807, 8.519, 15.344], [9.298, 3.602, 15.185], [10.299, 8.24, 12.875], [0.34, 9.518, 12.78], [10.531, 4.204, 15.352], [6.785, 9.711, 14.466], [1.068, 5.684, 12.955], [0.718, 6.861, 14.828], [2.074, 8.71, 16.179], [8.925, 1.972, 19.787], [9.356, 7.144, 11.033], [7.662, 5.771, 16.968], [8.381, 4.55, 14.625], [9.174, 7.841, 12.151], [8.491, 1.672, 12.282], [5.104, 3.338, 16.683], [2.609, 3.341, 14.006], [7.944, 8.112, 12.649]]}, "run_times": ["melt and quench of 2 cells with the learned potential PET-MAD, 64 runs (164 atoms): 2,804 to 8,060 s each on 4 vCPUs (AMD EPYC, Intel Xeon).", "r²SCAN relaxation, 128 runs (164 atoms): 140 to 1,223 s each on 16 vCPUs (AMD EPYC, Intel Xeon).", "HSE06 single point, 4 runs (164 atoms): 433 to 554 s each on 16 vCPUs (AMD EPYC)."]}